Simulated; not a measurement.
{"material": "Fm-3m MgO(100) on Im-3m Nb(100)", "what": "A dielectric film's permittivity, and the inverse capacitance of its ideal interface, calculated in r²SCAN+rVV10", "check_against_measurements": "The interface capacitance from this method failed its check against measurements, so it is only an ideal, abrupt interface's and shouldn't be taken for a real device's. On six measured capacitors it did worse than guessing, being about 60 m²/F too low for two of amorphous Al₂O₃, for which sapphire stood in, and from 7 too low to 9 too high for the others. The permittivities were far better than guessing, but also missed the bars that were set beforehand: the static one through a few crystals with soft modes, and the electronic one narrowly.", "cell": {"method": "Both lattices are from r²SCAN+rVV10 in VASP, and the electrode is strained to fit the film. This is the pair's smallest fit, whose faces needn't be those that would grow. The learned potential PET-MAD, with D3's dispersion, relaxed 32 placings and chose the endings and how the two lie. r²SCAN+rVV10 in our DFT code then relaxed the stack to 0.01 eV/Å, within any symmetry that it nearly had, and with the electrode's last 3 Å held where that potential left it. The DFT runs have no spin. It wasn't searched for unstable modes, and nothing tests whether the two would react.", "film": {"bulk_lattice_lengths_A": [4.185, 4.185, 4.185], "atoms": 110, "thickness_between_outer_atoms_A": 21.2, "plane_at_the_interface_before_relaxing": "5 Mg and 5 O"}, "electrode": {"bulk_lattice_lengths_A": [3.294, 3.294, 3.294], "atoms": 24, "thickness_between_outer_atoms_A": 8.0, "plane_at_the_interface_before_relaxing": "4 Nb", "strain_in_the_plane": "+0.4% and +0.4%"}, "shortest_distance_across": "2.47 Å, from the electrode's Nb to the film's O"}, "definitions": "The permittivity is along the film's normal. For a film of thickness t, 1/C per area is t/(ε ε₀) plus this one interface's inverse capacitance, and a capacitor's other interface adds its own. t counts from where the film would begin if all its atoms had the density of its middle, and each Å by which that plane is moved into the film adds 11.29/ε m²/F. A negative value only means that the film acts thinner than t. The added oxide thickness is the same quantity in Å of SiO₂. The electrode's imperfect screening is included. A small part of that, the Fermi level's rise within its bands, was worked out from its levels outside the program. Here t counts from 1.39 Å above the electrode's highest atom. Our DFT code's own output counts t from the input's dielectric_boundary, midway between the two sides, and lacks that small part, so it prints another value.", "with_relaxed_ions": {"method": "r²SCAN+rVV10, on 4×4 k-points with 0.15 eV of Gaussian smearing. A charged sheet over the film draws in 3×10¹² holes per cm², and the values come from a straight line through the potential's change in the film. The ions relax in its field, at 0 K, with the film free along its normal and in shear but clamped in its plane. Constant forces cancel those that the first relaxation left. Electrons were tried first, with frozen ions, and gave no value.", "program": "Our DFT code (PAW, 500 eV)", "known_error": "The permittivity was a median of 4% from measurements at room temperature, on 39 crystals, but four of the five measured above 30 came out 18 to 110% too high. The inverse capacitance failed its check, and in trials on about 40 stacks a thicker film, a tighter relaxation or an electrode's finer k-mesh moved it by up to 0.8 m²/F, but for one that then fell into another structure.", "errors_from_the_lines_bend_and_any_leak_alone": {"permittivity": 0.02, "inverse_capacitance_m2_per_F": 0.02}, "static_permittivity": 9.8, "inverse_interface_capacitance_m2_per_F": -1.6, "added_oxide_thickness_A": -0.5}, "with_frozen_ions": {"method": "r²SCAN+rVV10, on 4×4 k-points with 0.15 eV of Gaussian smearing. A charged sheet over the film draws in 3×10¹² holes per cm², and the values come from a straight line through the potential's change in the film. The ions are frozen. Electrons were tried first, with frozen ions, and gave no value.", "program": "Our DFT code (PAW, 500 eV)", "known_error": "The permittivity was 5% too high on average, against 36 measured crystals. This inverse capacitance wasn't compared with measurements. A k-mesh twice as fine moved it by up to 0.3 m²/F on ten electrodes. VASP repeated it within 0.5 on five of the six stacks that had a value in both codes.", "errors_from_the_lines_bend_and_any_leak_alone": {"permittivity": 0.001, "inverse_capacitance_m2_per_F": 0.02}, "electronic_permittivity": 3.02, "inverse_interface_capacitance_m2_per_F": -0.4, "added_oxide_thickness_A": -0.1}, "bulk_crystal": {"method": "The dielectric response of the film's bulk crystal in r²SCAN+rVV10, along the film's normal, at 0 K and in a fixed cell", "program": "our DFT code", "known_error": "Against measurements, the electronic value was 5% too high on average (41 crystals). The static one was a median of 5% off (43), but up to 60% too high where a mode is soft, and over three times too high in rutile.", "pressure_at_this_lattice_GPa": 1.3, "static_permittivity": 9.38, "electronic_permittivity": 3.01}, "structure": {"about": "As relaxed above. The first 110 atoms are the film's.", "cell_in_the_plane_A": [[2.959, 5.918], [-5.918, 2.959]], "symbols": "Mg O Mg O Mg O Mg O Mg O Mg O Mg O Mg O Mg O Mg O Mg O Mg O Mg O Mg O Mg O Mg O Mg O Mg O Mg O Mg O Mg O Mg O Mg O Mg O Mg O Mg O Mg O Mg O Mg O Mg O Mg O Mg O Mg O Mg O Mg O Mg O Mg O Mg O Mg O Mg O Mg O Mg O Mg O Mg O Mg O Mg O Mg O Mg O Mg O Mg O Mg O Mg O Mg O Mg O Mg O Nb Nb Nb Nb Nb Nb Nb Nb Nb Nb Nb Nb Nb Nb Nb Nb Nb Nb Nb Nb Nb Nb Nb Nb", "positions_A": "-2.96 2.96 37.41; -1.48 4.44 37.45; -1.48 4.44 35.33; 0.00 2.96 35.32; -2.96 2.96 33.22; -1.48 4.44 33.22; -1.48 4.44 31.12; -2.96 2.96 31.12; 0.00 5.92 29.02; -1.48 4.44 29.02; -1.48 4.44 26.92; -2.96 5.92 26.92; -2.96 2.96 24.82; -1.48 4.44 24.82; -1.48 4.44 22.72; 0.00 2.96 22.72; -2.95 2.96 20.62; -1.48 4.45 20.62; -1.47 4.47 18.51; -2.93 2.95 18.52; -2.93 3.01 16.45; -1.53 4.49 16.35; -2.96 5.92 37.41; -1.48 7.40 37.45; -1.48 7.40 35.33; 0.00 5.92 35.32; -2.96 5.92 33.22; -1.48 7.40 33.22; -1.48 7.40 31.12; -2.96 5.92 31.12; -2.96 2.96 29.02; -1.48 7.40 29.02; -1.48 7.40 26.92; -2.96 8.88 26.92; -2.96 5.92 24.82; -1.48 7.40 24.82; -1.48 7.40 22.72; 0.00 5.92 22.72; -2.96 5.93 20.62; -1.47 7.40 20.62; -1.45 7.39 18.51; -2.95 5.95 18.52; -3.00 5.95 16.45; -1.43 7.45 16.35; 2.96 5.92 37.41; -4.44 4.44 37.45; -4.44 4.44 35.33; -2.96 2.96 35.32; 2.96 5.92 33.22; -4.44 4.44 33.22; -4.44 4.44 31.12; 0.00 0.00 31.12; -2.96 5.92 29.02; -4.44 4.44 29.02; -4.44 4.44 26.92; 0.00 2.96 26.92; 0.00 0.00 24.82; -4.44 4.44 24.82; -4.44 4.44 22.72; -2.96 2.96 22.72; -2.96 8.87 20.62; -4.44 4.44 20.62; -4.44 4.44 18.54; -2.97 8.85 18.52; -5.87 2.93 16.45; -4.44 4.44 16.55; 0.00 2.96 37.41; 1.48 4.44 37.45; 1.48 4.44 35.33; -2.96 5.92 35.32; 0.00 2.96 33.22; 1.48 4.44 33.22; 1.48 4.44 31.12; 0.00 2.96 31.12; -2.96 8.88 29.02; 1.48 4.44 29.02; 1.48 4.44 26.92; 0.00 5.92 26.92; 0.00 2.96 24.82; 1.48 4.44 24.82; 1.48 4.44 22.72; -2.96 5.92 22.72; -0.01 2.96 20.62; 1.47 4.44 20.62; 1.45 4.44 18.51; -0.03 2.97 18.52; -0.03 2.91 16.45; 1.43 4.39 16.35; 0.00 5.92 37.41; -1.48 1.48 37.45; -1.48 1.48 35.33; 2.96 5.92 35.32; 0.00 5.92 33.22; -1.48 1.48 33.22; -1.48 1.48 31.12; 0.00 5.92 31.12; 0.00 2.96 29.02; -1.48 1.48 29.02; -1.48 1.48 26.92; -2.96 2.96 26.92; 0.00 5.92 24.82; -1.48 1.48 24.82; -1.48 1.48 22.72; 2.96 5.92 22.72; 0.00 5.92 20.62; -1.48 1.47 20.62; -1.48 1.45 18.51; 0.00 5.92 18.49; 0.00 5.92 16.21; -1.43 1.43 16.35; -2.96 7.40 6.00; 0.74 3.70 7.46; -2.96 7.40 9.10; 0.77 3.72 10.77; -2.96 7.40 12.35; 1.12 3.76 13.98; -4.44 4.44 6.00; -0.74 0.74 7.46; -4.44 4.44 9.06; -0.76 0.77 10.77; -4.44 4.44 12.34; -0.80 1.11 13.98; 0.00 5.92 6.00; -2.22 5.18 7.46; 0.00 5.92 9.08; -2.19 5.15 10.77; 0.00 5.92 12.53; -2.16 4.80 13.98; -1.48 2.96 6.00; -3.70 2.22 7.46; -1.48 2.96 9.10; -3.73 2.20 10.77; -1.48 2.96 12.35; -4.07 2.16 13.98"}, "run_times": ["structure search with the learned potential PET-MAD and D3 (134 atoms): 127 s on 16 vCPUs (Intel Xeon).", "r²SCAN+rVV10 relaxation of the stack in our DFT code (134 atoms): 196 s on 16 vCPUs (AMD EPYC).", "r²SCAN+rVV10 gating of the stack with frozen ions in our DFT code, 2 runs (134 atoms): 255 to 278 s each on 16 vCPUs (AMD EPYC).", "r²SCAN+rVV10 gating of the stack with relaxed ions in our DFT code (134 atoms): 1,068 s on 16 vCPUs (AMD EPYC).", "r²SCAN+rVV10 dielectric response of the bulk crystal in our DFT code (2 atoms): 12 s on 16 vCPUs (AMD EPYC)."]}